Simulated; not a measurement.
{"formula": "AgRhS2", "space_group": "P2_1/m", "property": "orbital make-up of the electronic states", "method": {"name": "r²SCAN, with Löwdin's projections of the states", "program": "our DFT code", "known_error": "In our tests on 61 crystals, our DFT code and VASP agreed within 0.05 eV on a centre and 1 point on a share nine times in ten, but another choice of orbitals often changes a share by 10 to 60% of itself, and typically moves a centre by 0.1 eV, or by 0.3 for an early metal's d and 0.7 for a metal's p."}, "notes": ["Our DFT code projects the states on free atoms' orbitals, made orthogonal by Löwdin's method, and our own script averages over energy, so counts and shares are approximate.", "A shell's centre is the mean energy of the middle 80% of its filled states, over all its element's atoms, and its marks are the means around their 10% and 90% points. Its count includes its share of the bonds, so a formally empty shell has one too.", "Energies are from the valence-band top, and states are counted down to −12 eV, or −17 for S 3p. A shell may have gaps between its marks, so its centre is a mean and needn't be a level. Weight in a distant band can pull a mark far out, and the centre too.", "The shares of the highest filled and the lowest empty state are means over any states that are degenerate with them. Those within 0.3 eV can differ, since a flatter band nearby can outweigh that state.", "The rest of the states lies in shells that aren't named, such as most elements' outer s, or in no orbital, as between the atoms. At the lowest empty state it is so large that the named shells are a poor description. Most metals' empty p shells aren't projected on, so their neighbours' counts and shares take in part of that weight.", "The remaining notes are on the crystal's structure and ground state.", "r²SCAN puts Cu's and Ag's filled d levels too high, so such a compound's gap is typically 0.6 to 1.1 eV too narrow, and can close."], "structure": {"cell": {"a": 6.127, "b": 3.534, "c": 7.43, "beta": 105.97}, "sites": [["Ag", "2e", 0.2211, 0.25, 0.001], ["Rh", "2e", 0.7501, 0.25, 0.4971], ["S", "2e", 0.1362, 0.25, 0.6691], ["S", "2e", 0.3576, 0.25, 0.333]], "relaxed_in": "r²SCAN", "starting_structure": "a calculated one from the Open Quantum Materials Database"}, "values": {"filled_shells": {"Ag 4d": {"electrons_per_atom": 9.8, "centre_eV": -3.75, "lower_mark_eV": -5.0, "upper_mark_eV": -2.6}, "Rh 4d": {"electrons_per_atom": 7.8, "centre_eV": -2.42, "lower_mark_eV": -5.3, "upper_mark_eV": -0.5}, "S 3p": {"electrons_per_atom": 4.5, "centre_eV": -3.55, "lower_mark_eV": -5.9, "upper_mark_eV": -0.6}}, "shares_within_0.3_eV_of_the_valence_band_top_percent": {"S 3p": 55, "Rh 4d": 39, "Ag 4d": 3, "the rest": 3}, "shares_within_0.3_eV_of_the_conduction_band_bottom_percent": {"Rh 4d": 42, "S 3p": 19, "Ag 4d": 3, "the rest": 36}, "shares_of_the_highest_filled_state_percent": {"S 3p": 50, "Rh 4d": 45, "Ag 4d": 3, "the rest": 3}, "shares_of_the_lowest_empty_state_percent": {"Rh 4d": 45, "S 3p": 12, "Ag 4d": 3, "the rest": 40}}, "ground_state": {"method": "r²SCAN", "program": "our DFT code", "energy_above_hull_meV_per_atom": 0, "magnetic_order": "none"}, "run_times": {"this_property": ["Our DFT code, r²SCAN single point with density of states (8 atoms, 140 k-points, 1,280-point k-mesh for the density of states): 19 s on 16 vCPUs (AMD EPYC)."]}}